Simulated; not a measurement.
{"formula": "SrLaAgS3", "space_group": "Pnma", "property": "orbital make-up of the electronic states", "method": {"name": "r²SCAN+rVV10, with Löwdin's projections of the states", "program": "our DFT code", "known_error": "In our tests on 61 crystals, our DFT code and VASP agreed within 0.05 eV on a centre and 1 point on a share nine times in ten, but another choice of orbitals often changes a share by 10 to 60% of itself, and typically moves a centre by 0.1 eV, or by 0.3 for an early metal's d and 0.7 for a metal's p."}, "notes": ["Our DFT code projects the states on free atoms' orbitals, made orthogonal by Löwdin's method, and our own script averages over energy, so counts and shares are approximate.", "A shell's centre is the mean energy of the middle 80% of its filled states, over all its element's atoms, and its marks are the means around their 10% and 90% points. Its count includes its share of the bonds, so a formally empty shell has one too.", "Energies are from the valence-band top, and states are counted down to −12 eV, or −17 for La 5d and S 3p. A shell may have gaps between its marks, so its centre is a mean and needn't be a level. Weight in a distant band can pull a mark far out, and the centre too.", "The shares of the highest filled and the lowest empty state are means over any states that are degenerate with them. Those within 0.3 eV can differ, since a flatter band nearby can outweigh that state.", "The rest of the states lies in shells that aren't named, such as most elements' outer s, or in no orbital, as between the atoms. Most metals' empty p shells aren't projected on, so their neighbours' counts and shares take in part of that weight.", "The empty d shell of Sr is projected on for the shares, and not for the counts.", "The d shells of Sr and La are wide enough to take in part of the neighbours' states, so their weight in the filled states can be too high.", "The f shell of La is empty in the free atom, so its count is mixed in from other states, and its weight in the filled states depends much on the projection.", "r²SCAN puts the empty f levels of La too low, so their share of the lowest empty states can be too high.", "The remaining notes are on the crystal's structure and ground state.", "r²SCAN+rVV10 puts Cu's and Ag's filled d levels too high, so such a compound's gap is typically 0.6 to 1.1 eV too narrow, and can close."], "values": {"filled_shells": {"Ag 4d": {"electrons_per_atom": 9.8, "centre_eV": -3.77, "lower_mark_eV": -4.7, "upper_mark_eV": -1.6}, "La 5d": {"electrons_per_atom": 1.8, "centre_eV": null, "lower_mark_eV": null, "upper_mark_eV": -1.2}, "La 4f": {"electrons_per_atom": 0.2, "centre_eV": -1.5, "lower_mark_eV": -4.8, "upper_mark_eV": -0.7}, "S 3p": {"electrons_per_atom": 5.0, "centre_eV": -2.05, "lower_mark_eV": -4.0, "upper_mark_eV": -0.8}}, "shares_within_0.3_eV_of_the_valence_band_top_percent": {"S 3p": 69, "Ag 4d": 23, "Sr 4d": 3, "La 5d": 2, "La 4f": 1, "the rest": 2}, "shares_within_0.3_eV_of_the_conduction_band_bottom_percent": {"La 5d": 54, "Sr 4d": 20, "S 3p": 10, "La 4f": 4, "Ag 4d": 1, "the rest": 10}, "shares_of_the_highest_filled_state_percent": {"S 3p": 72, "Ag 4d": 22, "Sr 4d": 3, "La 4f": 2, "La 5d": 1, "the rest": 1}, "shares_of_the_lowest_empty_state_percent": {"La 5d": 59, "Sr 4d": 23, "S 3p": 9, "Ag 4d": 2, "La 4f": 2, "the rest": 6}}, "structure": {"cell": {"a": 13.469, "b": 4.126, "c": 10.883}, "sites": [["Ag", "4c", 0.0014, 0.25, 0.0878], ["Sr", "4c", 0.2717, 0.25, 0.5395], ["La", "4c", 0.4837, 0.25, 0.827], ["S", "4c", 0.1161, 0.25, 0.8832], ["S", "4c", 0.1465, 0.25, 0.2379], ["S", "4c", 0.3907, 0.25, 0.0645]], "relaxed_in": "r²SCAN+rVV10", "starting_structure": "a calculated one from the Open Quantum Materials Database"}, "ground_state": {"method": "r²SCAN+rVV10", "program": "our DFT code", "energy_above_hull_meV_per_atom": 70, "magnetic_order": "none"}, "notes_on_the_results": {"notes": ["Part of La 5d lies far down, among the s bands, which pull its lower mark down to −11.7 eV, and can pull its centre too, which comes out at −3.40 eV, so neither is given as a value."]}, "run_times": {"this_property": ["Our DFT code, r²SCAN+rVV10 single point with density of states, 2 runs (24 atoms, 54 k-points, 350-point k-mesh for the density of states): 34 to 98 s each on 16 vCPUs.", "Of these, the runs added for the analysis of the shells (methods run: r²SCAN+rVV10) used 26 vCPU-minutes.", "Of these, the runs added for the analysis of the band edges (methods run: r²SCAN+rVV10) used 9.1 vCPU-minutes.", "A calculation may also rest on runs that weren't added for it."]}}